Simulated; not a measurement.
{"formula": "Ca2Rh2Zn", "space_group": "Immm", "property": "Bader charges", "method": {"name": "r²SCAN, with Bader's analysis of the density", "program": "our DFT code", "known_error": "In our tests on over 100 crystals, our DFT code's and VASP's mean charges of an element differed by 0.01 e in the median, and by about 0.3 e at most, in perchlorates, where our DFT code's match a calculation with all the electrons."}, "notes": ["A Bader charge is not an oxidation state: in a salt it's usually smaller, and in an alloy it also counts how the atoms share the space.", "Our own script averages the atoms' charges, and gives any maximum of the density on a bond between two like atoms of a non-metal or metalloid to those atoms.", "Electrons between the atoms, as in an electride, count as an atom's unless the density has a maximum there."], "values": {"mean_charges_e": {"Ca": 1.31, "Rh": -1.27, "Zn": -0.09}, "mean_basin_volumes_Å3": {"Ca": 13.9, "Rh": 26.9, "Zn": 18.6}}, "structure": {"cell": {"a": 4.08, "b": 5.67, "c": 8.664}, "sites": [["Ca", "4i", 0, 0, 0.2968], ["Rh", "4g", 0, 0.2649, 0], ["Zn", "2b", 0, 0.5, 0.5]], "relaxed_in": "r²SCAN", "starting_structure": "a calculated one from the Open Quantum Materials Database"}, "ground_state": {"method": "r²SCAN", "program": "our DFT code", "energy_above_hull_meV_per_atom": 0, "magnetic_order": "none"}, "run_times": {"this_property": ["Our DFT code, r²SCAN single point with Bader charges (5 atoms, 864 k-points): 18 s on 4 vCPUs (AMD EPYC)."]}}